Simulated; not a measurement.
{"formula": "Rb3TlCe2Se6", "space_group": "C2/m", "property": "refractive index and optical absorption", "method": {"name": "r²SCAN+rVV10 by independent particles, moved to HSE06's gap, without excitons, local fields, phonons or spin–orbit coupling", "program": "dft", "known_error": "In our tests on 54 crystals with direct gaps over 1.2 eV, it missed the refractive index measured below the gap by 3% on average, while Abbe numbers were about a quarter too high, and absorption near the edge was often only half the measured."}, "notes": ["The onsets share the error of HSE06's gap. In our three tests on gaps that end in an empty f level, HSE06 without spin–orbit coupling lay 0 to 1.1 eV above the measured optical gap.", "Coordinates of k are in the reciprocal axes of the conventional cell.", "The remaining notes are on the crystal's structure and ground state.", "r²SCAN leaves the 4f electron of trivalent Ce at the Fermi level, which can make an insulator a metal. A partly filled 4f shell has several states in r²SCAN, and a calculation can end in one that is up to 0.1 eV per atom above the lowest.", "Without spin–orbit coupling, a narrow gap in r²SCAN+rVV10 of a compound of Sb, Te, Hg or Tl can be too wide as well as too narrow."], "caution": "Some of these results are doubtful; see the notes after them.", "structure": {"cell": {"a": 7.648, "b": 13.169, "c": 8.158, "beta": 107.95}, "sites": [["Rb", "2a", 0, 0, 0], ["Rb", "4g", 0, 0.3482, 0], ["Tl", "2d", 0, 0.5, 0.5], ["Ce", "4h", 0, 0.1683, 0.5], ["Se", "4i", 0.1985, 0, 0.6962], ["Se", "8j", 0.2465, 0.1847, 0.2959]], "relaxed_in": "r²SCAN+rVV10", "starting_structure": "a calculated one from the Alexandria database"}, "values": {"refractive_index_at_long_wavelengths": 2.55, "electronic_permittivity": 6.51, "refractive_index_at_589_nm": 3.16, "refractive_index_at_589_nm_by_polarisation": {"perpendicular to the ab plane": 2.76, "along a": 3.33, "along b": 3.4}, "birefringence_at_long_wavelengths": 0.357, "birefringence_at_589_nm": 0.646, "abbe_number": null, "onset_of_direct_absorption_at_1_per_μm_eV": 1.36, "onset_above_band_gap_eV": 0.16, "onset_of_direct_absorption_at_10_per_μm_eV": 1.83, "direct_absorption_at_589_nm_per_μm": 14, "efficiency_of_an_ideal_solar_cell_0.5_μm_thick_by_direct_absorption_percent": 27.4}, "ground_state": {"method": "r²SCAN+rVV10", "program": "dft", "energy_above_hull_meV_per_atom": 27, "magnetic_order": "none"}, "notes_on_the_results": {"notes": ["Every transition is moved up by 0.63 eV, which makes the least direct gap 1.20 eV, as in HSE06. That is also its band gap.", "The transition across r²SCAN+rVV10's least direct gap, at the zone-boundary point k = (0, 0, 0.5), is forbidden or nearly so: its Kane energy 2|p|²/m is under 0.01 eV. No transition at that point up to 3.0 eV higher has a mean Kane energy of 1 eV.", "Some polarisation reaches 1 per μm at 1.35 eV, and at 1.65 eV all of them do, a spread of 0.30 eV. The first polarisation lies along b and the last nearly perpendicular to the ab plane, 90° apart. In between, the strongest absorption falls back to 1.9 per μm, at 1.64 eV.", "Up to 8 eV, the mean ε₂, smoothed by 0.1 eV, has peaks of 5.2 at 2.3 eV, 4.5 at 4.0 eV and 8.2 at 5.3 eV.", "Light of 589 nm lies above the direct gap, so the index there is the real part of a complex one, which we haven't tested and which can change fast with the wavelength. The mean index doesn't rise from 656 nm to 486, where it is 2.93 and 2.54, so it has no Abbe number.", "Sunlight (AM1.5G) offers 39.8 mA/cm² above the band gap of 1.20 eV, of which a film 500 nm thick on a mirror, with no reflection at its front, absorbs 32.9. With only the radiative loss of a perfect absorber with that gap, a film's efficiency would be 27.4%. That is as uncertain as the absorption near the edge.", "The shift exceeds the gap that it corrects, so the strength of the absorption near the edge is uncertain. If p, d or f levels of Tl form a band edge, spin–orbit coupling mixes them, which can brighten a weak or forbidden transition, though not one that parity forbids, and can shrink the spread between polarisations. r²SCAN+rVV10 misplaces the f levels of Ce, so the transitions from or to them are unreliable.", "Spin–orbit coupling, which is left out, narrows the least direct gap by 0.14 eV, and may move the onsets by as much.", "The remaining notes are on the crystal's structure and ground state.", "Its Ce comes out tetravalent, with no moment, which is doubtful in a compound without N, O, F or Cl: in our tests Ce was trivalent in all 30 such compounds that had a gap and a measured structure, though most of their formulas ask for that. So the real crystal, if it exists, may have moments on Ce, and then a narrower gap or none, whatever the method's usual error."]}, "run_times": {"this_property": ["HSE06 single point with band energies (12 atoms, 36 k-points, bands at 3 k-points): 3.0 min on 16 vCPUs (Intel Xeon).", "r²SCAN+rVV10 single point with independent-particle optics (12 atoms, 100 k-points, 172 bands, k·p interpolation between the k-points): 27 s on 16 vCPUs (AMD EPYC).", "r²SCAN+rVV10 single point with independent-particle optics (12 atoms, 100 k-points, 1 k-point for the optics, 44 empty bands): 19 s on 16 vCPUs (AMD EPYC).", "Together these used 60 vCPU-minutes."]}}